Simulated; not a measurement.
{"formula": "La3Al2MoO9", "space_group": "P-3m1", "property": "band gap and magnetic moments under pressure", "method": {"name": "r²SCAN+U (U = 2.7 eV on Mo), from cells of slightly less and more volume with the shape and atoms relaxed, at 0 K", "program": "dft", "known_error": "In our tests of r²SCAN on nine mostly stiff crystals without moments, the gap's dE/d ln V was on average 1.0 eV from the measured one and its dE/dP 7 meV per GPa, though a soft crystal's error per GPa can be many times that, and those tests say nothing of a magnet's slopes."}, "notes": ["The remaining notes are on the crystal's structure and ground state.", "The gap in r²SCAN+U may be too narrow, but a U on Mo or W can also open a gap in a crystal that is really a metal.", "r²SCAN+U can choose the wrong magnetic order, or give one to a crystal that really has none."], "caution": "Some of these results are doubtful; see the notes after them.", "structure": {"cell": {"a": 5.455, "c": 6.795}, "sites": [["La", "1a", 0, 0, 0], ["La", "2d", "1/3", "2/3", 0.3219], ["Al", "2d", "1/3", "2/3", 0.8408], ["Mo", "1b", 0, 0, 0.5], ["O", "3e", 0.5, 0, 0], ["O", "6i", 0.1729, 0.8271, 0.683]], "relaxed_in": "r²SCAN+U (U = 2.7 eV on Mo)", "starting_structure": "a calculated one from the Alexandria database"}, "values": {"gap_slope_with_pressure_meV_per_GPa": null, "gap_slope_with_log_volume_eV": null, "least_direct_gap_slope_with_log_volume_eV": null, "log_moment_slope_with_log_volume": null, "hydrostatic_bulk_modulus_GPa": null}, "ground_state": {"method": "r²SCAN+U", "program": "dft", "energy_above_hull_meV_per_atom": 73, "band_gap_eV": 1.73, "magnetic_order": "antiferromagnetic"}, "notes_on_the_results": {"notes": ["Under pressure the cell's shape doesn't follow smoothly, so the numbers that follow may be far off, and don't count as results. With 2% less and more volume (steps of 0.02 in ln V), and the shape and atoms relaxed, in the same magnetic order, the pressure changes by +5.08 and −3.82 GPa, which is a bulk modulus of 222 GPa. Each 1% of volume changes a by 0.27% and c by 0.46%. The r²SCAN+U gap changes by +46 meV when squeezed and by +94 meV when stretched. Those make no single slope. The squeezed side alone gives a dE/d ln V of −2.29 eV and the stretched side 4.69, and neither counts as a result. The least direct gap changes by −31 meV when squeezed and by +207 meV when stretched. Those make no single slope. The squeezed side alone gives a dE/d ln V of 1.56 eV and the stretched side 10.35, and neither counts as a result. The integral of the spin density's size, which is 0.20 μB per atom, changes by −0.31% when squeezed and by +0.88% when stretched, so d ln m/d ln V is 0.30.", "Its elastic constants didn't settle whether the structure is mechanically stable, and these results are for it with its symmetry kept.", "The remaining notes are on the crystal's structure and ground state.", "A non-collinear magnetic order, of which none was calculated, is likely to be lower."]}, "run_times": {"this_property": ["r²SCAN+U relaxation in a fixed cell, 9 runs (30 atoms, 135 k-points, spin-polarised): from 42 s (4 steps) to 1.7 min (7 steps) on 16 vCPUs (AMD EPYC), summing to 10 min.", "r²SCAN+U single point with band energies, 3 runs (30 atoms, 135 k-points, bands at 41 k-points, spin-polarised): 32 to 37 s each on 16 vCPUs (AMD EPYC), summing to 1.7 min.", "Together these used 3.2 vCPU-hours."]}}